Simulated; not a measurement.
{"formula": "Na3Sb", "space_group": "P6_3/mmc", "property": "relaxed structure and ground state", "method": {"name": "revPBE", "program": "dft", "in_general": "The crystal is relaxed with density functional theory in a plane-wave PAW code, using revPBE, a GGA functional, with spin. DFT starts from a learned potential's guess (PET-MAD or PET-OMat) where that lies near the starting structure, and from the starting structure too where the guess goes far. A few collinear magnetic orders are tried wherever a moment survives, and the relaxation keeps the starting symmetry unless such an order lowers it. All this is at 0 K, for perfectly ordered crystals, without zero-point energy, spin–orbit coupling, a Hubbard U or long-range dispersion forces."}, "values": {"volume_Å3_per_atom": 31.11, "density_g_per_cm3": 2.55, "formation_energy_eV_per_atom": -0.439, "band_gap_eV": 0.38, "least_direct_gap_eV": 0.38, "magnetic_order": "none"}, "structure": {"cell": {"a": 5.446, "c": 9.691}, "sites": [["Na", "2b", 0, 0, 0.25], ["Na", "4f", "1/3", "2/3", 0.5821], ["Sb", "2c", "1/3", "2/3", 0.25]], "relaxed_in": "revPBE", "starting_structure": "a measured one from the Crystallography Open Database", "before_relaxation": {"space_group": "P6_3/mmc", "cell": {"a": 5.355, "c": 9.496}, "sites": [["Na", "2b", 0, 0, 0.25], ["Na", "4f", "1/3", "2/3", 0.583], ["Sb", "2c", "1/3", "2/3", 0.25]]}}, "measured": ["Measured at an unlisted temperature: a = 5.355 Å and c = 9.496 Å (Zeitschrift für Physikalische Chemie, Abteilung B: Chemie der Elementarprozesse, Aufbau der Materie 37, 323, 1937; COD 1010292). Cells that old were often given in kX units, and so may be 0.2% too short. The relaxed volume is 5.5% larger. In the measured cell, the relaxed fractional coordinates put every atom within 0.01 Å of its measured place."], "notes_on_the_results": {"notes": ["Relaxed Na₃Sb: space group P6_3/mmc, 8 atoms in the primitive cell, 31.11 Å³ per atom, 2.55 g/cm³", "Neighbours: Na1 has 3 Sb at 3.14 Å and 6 Na at 3.54 Å. Na2 has 4 Sb (1 at 3.22 and 3 at 3.54 Å) and 7 Na (1 at 3.26, 3 at 3.52 and 3 at 3.54 Å). Sb has 11 Na (3 at 3.14, 2 at 3.22 and 6 at 3.54 Å).", "Formation energy: −0.439 eV per atom, from bcc Na (space group Im-3m) and rhombohedral Sb (space group R-3m).", "Magnetism: no moments survive from a start with parallel spins.", "Band gap (revPBE): 0.38 eV, direct, at Γ."]}, "run_times": {"this_calculation": ["revPBE single point, 4 runs (8 atoms): from 4 s (75 k-points, light settings) to 7 s (75 k-points, spin-polarised) on 4 vCPUs (Intel Xeon), summing to 22 s.", "revPBE relaxation (8 atoms, 108 k-points, 6 steps): 7 s on 4 vCPUs (Intel Xeon).", "revPBE single point with band energies, 2 runs (8 atoms, 144 k-points): 4 s (bands at 3 k-points) and 10 s (bands at 64 k-points) on 4 vCPUs (Intel Xeon).", "Together these used 2.9 vCPU-minutes."]}}